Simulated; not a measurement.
{"title": "On fluorinated bixbyite Y₂O₃(111), with 3.1 F per nm², one Y atom takes 1 I in exchange for the surface's halide", "sort": "ligand exchange", "process": "A model of a step in thermal atomic layer etching. Materials and reagents are varied systematically, so this pair needn't be a known or workable etch.", "surface": "fluorinated bixbyite Y₂O₃(111), with 3.1 F per nm². The reacting atom is one of the top Y atoms, chosen for its bonds to F. It starts with 3 O and 3 F as neighbours, of which no F is terminal.", "notation": "Each energy is that of its equation's right side less the left, so it's negative where energy is released. What isn't in square brackets is a gas.", "series": [{"series": "On fluorides and fluorinated surfaces, a metal atom takes 1 I in exchange for the surface's halide", "what_changes": "the surface", "here": "fluorinated bixbyite Y₂O₃(111), with 3.1 F per nm²"}, {"series": "On fluorinated bixbyite Y₂O₃(111), with 3.1 F per nm², one Y atom takes 1 of an anionic ligand in exchange for the surface's halide", "what_changes": "the ligand", "here": "I"}, {"series": "On fluorinated bixbyite Y₂O₃(111), with 3.1 F per nm², one Y atom takes one I after another", "what_changes": "their number", "here": 1}], "method": {"slab": "The slab was cut from the bulk crystal, with 3 trilayers, of which the lowest is held. Some of the top layer's O were each exchanged for two F, at places that were sought with the learned potential PET-MAD and ranked in r²SCAN+rVV10. Its back has the same ending, which is held too. For this record DFT relaxed all but the 43 held atoms of the slab's 126 (Y₄₈O₆₆F₁₂), in a periodic cell of 14.97 by 14.97 Å at 120° (1.94 nm²) that is 27.5 Å high.", "dft": "Plane-wave PAW DFT in our DFT code, with a cutoff of 570 eV (around which the plane waves fade out), the Γ point alone, Gaussian smearing of 0.02 eV and a dipole correction. Each gas is one molecule in a box, at the same cutoff. Structures were converged on r²SCAN+rVV10's own forces, to 0.03 eV/Å unless a doubt says otherwise, by our optimiser, in which a learned potential only chooses the next point. Each energy is then a single point with a search for lower electronic states, magnetic ones included. The values in HSE06-D3(BJ), rev-vdW-DF2, RPBE and ωB97M-V are such single points on r²SCAN+rVV10's structures, and not those methods' own minima or saddles. RPBE has no dispersion term, so can put a state that dispersion binds, as it does a large adsorbed molecule, far too high. The values on a finer k-mesh are single points on the same structures.", "search": "Each changed surface was searched with the potential PET-MAD-S 1.6, learned from r²SCAN without spin, with D3(BJ) added, in 144 to 528 relaxations from random starts, short hot dynamics, ligands placed anew and hops of anions. Only forms in which every ligand is whole and bonded to the reacting atom, and no other metal atom has moved by over 1.6 Å, were counted. Those counts include a deeper search, from new starts and with more moves of anions, for the surface without its Y atom and 3 F. The vacancy was also searched without the limit on moves, which found nothing over 0.1 eV below the given form. More starts were then made from these states' forms and their relatives' (with other ligands, or more or fewer, on this slab or a like one), and most were first relaxed and ranked with a second learned potential. Such a start led DFT to the given form of [the surface without its Y atom and 3 F]. This record's counts and times leave out that ranking, and the starts that weren't kept. Molecules' shapes and spins were searched with the learned potential OrbMol-v2. DFT relaxed the lowest one or few of each, and its own lowest is given. A lower form may exist."}, "known_errors": ["This sort missed our check against the temperatures at which chlorosilanes and TiCl₄ begin to etch fluoride powders, which tests only an order. Over 17 cases, the energy of an atom's whole removal from one flat face in r²SCAN+rVV10 put 28 of 38 like pairs (74%) in the measured order, where the mark was 75% and chance gives 50%. Those cases rest on seven slabs, and no other ligand or sort of surface was tested.", "A search with twice the effort and another seed led DFT to a form of one of the changed surfaces over 0.1 eV lower in 11 of 46 repeated cases (by up to 1.33 eV). Those repeats were made without any deeper search. On halides, slabs with 1.5 to 2.1 times the atoms changed 12 cases' energies by 0.076 eV on average (2.1% of their mean size), and by at most 0.22. VASP, on the same structures and where it found the same total moments, changed 26 cases' energies by 0.035 eV on average (1.3% of their mean size), and by at most 0.18. A finer k-mesh changed 24 cases' energies by 0.007 eV on average (0.2% of their mean size), and by at most 0.08.", "With two or more ligands on the atom, one search alone can miss a far lower form. ", "Molecules and crystals passed our check of the changes between like cases, against measured or tabulated enthalpies, which include the vibrations that these energies lack. r²SCAN+rVV10's mean errors, with their shares of the enthalpies' mean size, were 0.17 eV (5%) for 19 sublimations of halides, 0.10 eV (9%) for 13 gaseous dimers and adducts, 0.31 eV (33%) for 9 gas reactions that each exchange two to four F for Cl (half of it from InF₃ alone) and 0.33 eV (35%) for 4 reactions that form gaseous acetylacetonates. In the first two groups its values mostly lie above the enthalpies. On r²SCAN+rVV10's structures the four shares were 4, 8, 50 and 52% in HSE06-D3(BJ); 11, 10, 39 and 46% in rev-vdW-DF2; 43, 42, 41 and 53% in RPBE; 4, 5, 35 and 24% in ωB97M-V.", "Energies are electronic ones, extrapolated to no smearing, with no zero-point, thermal or entropy terms and no spin–orbit coupling. They hold for this slab and coverage, and the slab's size wasn't varied for this case.", "These are differences between minima. No barrier was calculated, nor any decomposition of the ligands, and each gas is the one written molecule, though some would condense or form larger ones."], "values": [{"quantity": "energy to take up the last ligand from its acid", "definition": "[the starting surface] + HI → [the surface with 1 I on its Y atom and 1 F fewer] + HF", "eV": {"r²SCAN+rVV10": 0.07, "HSE06-D3(BJ)": -0.24, "rev-vdW-DF2": 0.17, "RPBE": 0.37, "ωB97M-V": 0.04, "r²SCAN+rVV10 on a finer k-mesh": 0.07}, "agreement": "The 4 methods with dispersion disagree on the sign, and span 0.41 eV. RPBE, without dispersion, has the same sign as r²SCAN+rVV10."}, {"quantity": "energy for the atom to leave with its ligands", "definition": "[the surface with 1 I on its Y atom and 1 F fewer] → [the surface without its Y atom and 3 F] + YF₂I", "eV": {"r²SCAN+rVV10": 8.51, "HSE06-D3(BJ)": 8.48, "rev-vdW-DF2": 7.62, "RPBE": 5.55, "ωB97M-V": 8.81, "r²SCAN+rVV10 on a finer k-mesh": 8.5}, "agreement": "The 4 methods with dispersion agree on the sign, and span 1.19 eV, or 14% of r²SCAN+rVV10's value. RPBE, without dispersion, has the same sign as r²SCAN+rVV10."}, {"quantity": "energy for the atom to leave as its plain halide", "definition": "[the starting surface] → [the surface without its Y atom and 3 F] + YF₃", "eV": {"r²SCAN+rVV10": 8.57, "HSE06-D3(BJ)": 8.31, "rev-vdW-DF2": 7.67, "RPBE": 5.84, "ωB97M-V": 8.84, "r²SCAN+rVV10 on a finer k-mesh": 8.57}, "agreement": "The 4 methods with dispersion agree on the sign, and span 1.17 eV, or 14% of r²SCAN+rVV10's value. RPBE, without dispersion, has the same sign as r²SCAN+rVV10."}, {"quantity": "energy of the whole removal from this site", "definition": "[the starting surface] + HI → [the surface without its Y atom and 3 F] + YF₂I + HF", "eV": {"r²SCAN+rVV10": 8.57, "HSE06-D3(BJ)": 8.24, "rev-vdW-DF2": 7.79, "RPBE": 5.92, "ωB97M-V": 8.85, "r²SCAN+rVV10 on a finer k-mesh": 8.57}, "agreement": "The 4 methods with dispersion agree on the sign, and span 1.06 eV, or 12% of r²SCAN+rVV10's value. RPBE, without dispersion, has the same sign as r²SCAN+rVV10."}, {"quantity": "energy to take up the last ligand from another reagent", "definition": "[the starting surface] + SiI₄ → [the surface with 1 I on its Y atom and 1 F fewer] + SiFI₃", "eV": {"r²SCAN+rVV10": -0.5, "HSE06-D3(BJ)": -0.62, "rev-vdW-DF2": -0.33, "RPBE": -0.12, "ωB97M-V": -0.54, "r²SCAN+rVV10 on a finer k-mesh": -0.5}, "agreement": "The 4 methods with dispersion agree on the sign, and span 0.29 eV, or 58% of r²SCAN+rVV10's value. RPBE, without dispersion, has the same sign as r²SCAN+rVV10."}, {"quantity": "energy of the whole removal from this site by that reagent", "definition": "[the starting surface] + SiI₄ → [the surface without its Y atom and 3 F] + YF₂I + SiFI₃", "eV": {"r²SCAN+rVV10": 8.0, "HSE06-D3(BJ)": 7.86, "rev-vdW-DF2": 7.29, "RPBE": 5.44, "ωB97M-V": 8.28, "r²SCAN+rVV10 on a finer k-mesh": 8.0}, "agreement": "The 4 methods with dispersion agree on the sign, and span 0.99 eV, or 12% of r²SCAN+rVV10's value. RPBE, without dispersion, has the same sign as r²SCAN+rVV10."}], "notes": ["In the search for the surface with 1 I on its Y atom and 1 F fewer, the learned potential met a form 0.57 eV below its own lowest, in which a ligand was no longer bonded to the reacting atom, and which DFT didn't calculate. That form was passed over, so the state may be metastable."], "states": {"about": "All of these are r²SCAN+rVV10's, unless a key names another method. An atom's number is its place in the cell, and a bonded neighbour is any atom within about 1.3 times the sum of the covalent radii. A slab's gap and edges are those of the whole thin slab at its k-points, surface states and underside included, so they aren't the material's own. Where a molecule has no bound empty level, its LUMO is a state of its box. The dipole is the whole cell's, and is positive where its positive end is on top. Numbers differ from state to state. Positions are those of the reacting atom, its ligands and their bonded neighbours, or of the atoms around a vacancy, with the vacuum along +z.", "each": [{"state": "the starting surface", "formula": "Y₄₈O₆₆F₁₂", "bonded_neighbours_Å": {"Y102": "O86 2.19, O85 2.19, O84 2.19, F121 2.33, F123 2.33, F122 2.33"}, "bonds_that_tie_it_to_the_surface_Å": {"Y102": [2.19, 2.19, 2.19, 2.33, 2.33, 2.33]}, "bader_charges_e": {"Y102": 2.26}, "gap_eV": {"r²SCAN+rVV10": 4.25, "HSE06-D3(BJ)": 5.17}, "band_edges_from_the_vacuum_eV": {"r²SCAN+rVV10": {"highest_filled": -6.06, "lowest_empty": -1.8}, "HSE06-D3(BJ)": {"highest_filled": -6.75, "lowest_empty": -1.59}}, "dipole_e_Å": 0.07, "positions_Å": "O84 9.13 14.06 12.33; O85 7.61 10.98 12.33; O86 5.71 13.84 12.33; Y102 7.48 12.96 13.26; F121 7.43 14.99 14.40; F122 9.27 11.99 14.40; F123 5.75 11.90 14.40"}, {"state": "the surface with 1 I on its Y atom and 1 F fewer", "formula": "Y₄₈O₆₆IF₁₁", "bonded_neighbours_Å": {"Y102": "O85 2.15, O84 2.19, O86 2.19, F122 2.33, F121 2.34, I126 3.17"}, "bonds_that_tie_it_to_the_surface_Å": {"Y102": [2.15, 2.19, 2.19, 2.33, 2.34]}, "ligands'_bonds_to_metal_atoms_Å": ["I: I126–Y101 3.24, I126–Y102 3.17, I126–Y111 3.19"], "rise_from_its_starting_place_Å": 0.0, "bader_charges_e": {"Y102": 2.19, "I126": -0.73}, "gap_eV": {"r²SCAN+rVV10": 4.27, "HSE06-D3(BJ)": 5.18}, "band_edges_from_the_vacuum_eV": {"r²SCAN+rVV10": {"highest_filled": -6.25, "lowest_empty": -1.98}, "HSE06-D3(BJ)": {"highest_filled": -6.94, "lowest_empty": -1.76}}, "dipole_e_Å": -0.15, "positions_Å": "O84 9.10 14.08 12.37; O85 7.62 10.96 12.32; O86 5.74 13.86 12.36; Y101 5.66 16.16 13.18; Y102 7.49 12.89 13.25; Y111 9.50 16.08 13.54; F121 9.29 11.94 14.38; F122 5.73 11.84 14.37; I126 7.38 14.96 15.65"}, {"state": "HI", "formula": "HI", "bonded_neighbours_Å": {"H1": "I2 1.61"}, "bader_charges_e": {"H1": -0.06, "I2": 0.06}}, {"state": "HF", "formula": "HF", "bonded_neighbours_Å": {"H1": "F2 0.92"}, "bader_charges_e": {"H1": 0.72, "F2": -0.72}}, {"state": "the surface without its Y atom and 3 F", "formula": "Y₄₇O₆₆F₉", "other_starts_relaxed_by_dft_lie_higher_by_eV": [0.17, 0.38, 0.61], "bonded_neighbours_Å": {"O85": "Y109 2.07, Y61 2.15, Y99 2.30", "O84": "Y110 2.07, Y59 2.15, Y100 2.30", "O86": "Y108 2.07, Y60 2.15, Y101 2.31", "F121": "Y109 2.23, Y100 2.24", "F122": "Y108 2.23, Y99 2.24", "F120": "Y110 2.23, Y101 2.24", "Y110": "O84 2.07, O117 2.23, O88 2.24, O92 2.28, F120 2.23", "Y108": "O86 2.07, O119 2.23, O89 2.23, O90 2.28, F122 2.23"}, "gap_eV": {"r²SCAN+rVV10": 3.64, "HSE06-D3(BJ)": 4.48}, "dipole_e_Å": 0.29, "positions_Å": "O84 9.35 14.15 12.23; O85 7.58 10.74 12.23; O86 5.52 13.98 12.23; Y108 4.05 13.18 13.46; Y110 9.39 15.81 13.46; F120 7.50 15.48 14.60; F121 9.66 11.68 14.60; F122 5.29 11.71 14.60"}, {"state": "YF₂I", "formula": "YIF₂", "bonded_neighbours_Å": {"Y1": "F3 1.97, F2 1.97, I4 2.86"}, "bader_charges_e": {"Y1": 2.23, "F2": -0.75, "F3": -0.75, "I4": -0.72}, "homo_lumo_gap_eV": {"r²SCAN+rVV10": 3.89, "HSE06-D3(BJ)": 4.31}, "positions_Å": "Y1 7.69 8.14 7.98; F2 9.47 8.06 8.85; F3 6.81 6.40 7.68; I4 6.51 10.60 7.16"}, {"state": "YF₃", "formula": "YF₃", "bonded_neighbours_Å": {"Y1": "F2 1.99, F4 1.99, F3 1.99"}, "bader_charges_e": {"Y1": 2.32, "F4": -0.77}}, {"state": "SiI₄", "formula": "SiI₄", "bonded_neighbours_Å": {"Si1": "I5 2.44, I3 2.44, I2 2.44, I4 2.44"}, "bader_charges_e": {"Si1": 2.04, "I5": -0.51}}, {"state": "SiFI₃", "formula": "SiI₃F", "bonded_neighbours_Å": {"Si1": "F2 1.58, I5 2.42, I3 2.42, I4 2.42"}, "bader_charges_e": {"Si1": 2.5, "F2": -0.87, "I5": -0.54}}]}, "run_times": ["r²SCAN+rVV10 relaxation in our DFT code, with the learned potential PET-MAD choosing the steps, 8 runs (122 to 126 atoms): 54 to 136 s each on 16 vCPUs (AMD EPYC, AMD EPYC 9755, Intel Xeon).", "r²SCAN+rVV10 single point in our DFT code, with a search for lower electronic states, 11 runs (122 to 126 atoms): 121 to 675 s each on 16 vCPUs (AMD EPYC, AMD EPYC 9755, Intel Xeon).", "search for low forms with the learned potential PET-MAD and D3(BJ), 5 runs (122 to 126 atoms): 808 to 2,881 s each on 16 vCPUs (AMD EPYC, Intel Xeon).", "search for low forms with the learned potential PET-MAD and D3(BJ) (126 atoms): 2,419 s on 32 vCPUs (AMD EPYC).", "rev-vdW-DF2 single point in our DFT code, with a search for lower electronic states, 3 runs (122 to 126 atoms): 57 to 267 s each on 16 vCPUs (AMD EPYC, AMD EPYC 9755, Intel Xeon).", "RPBE single point in our DFT code, with a search for lower electronic states, 3 runs (122 to 126 atoms): 89 to 110 s each on 16 vCPUs (AMD EPYC 9755, Intel Xeon, Intel Xeon 6975P-C).", "HSE06-D3(BJ) single point in our DFT code, with a search for lower electronic states (126 atoms): 28 s on one H200.", "ωB97M-V single point in our DFT code, with a search for lower electronic states (126 atoms): 46 s on one H200.", "HSE06-D3(BJ) single point in our DFT code, with a search for lower electronic states (126 atoms): 1,031 s on 16 vCPUs (Intel Xeon).", "ωB97M-V single point in our DFT code, with a search for lower electronic states (126 atoms): 1,831 s on 16 vCPUs (AMD EPYC).", "search for a molecule's low forms with the learned potential OrbMol-v2, 6 runs (2 to 5 atoms): 9 to 16 s each on 8 vCPUs (AMD EPYC, Intel Xeon).", "r²SCAN+rVV10 relaxation of a molecule in our DFT code, with the learned potential OrbMol-v2 choosing the steps, 6 runs (2 to 5 atoms): 12 to 18 s each on 16 vCPUs (AMD EPYC).", "r²SCAN+rVV10 single point of a molecule in our DFT code, with a search for lower electronic states, 12 runs (2 to 5 atoms): 27 to 94 s each on 8 vCPUs (AMD EPYC, AMD EPYC 9755).", "rev-vdW-DF2 single point of a molecule in our DFT code, with a search for lower electronic states, 6 runs (2 to 5 atoms): 18 to 33 s each on 8 vCPUs (AMD EPYC, AMD EPYC 9755).", "RPBE single point of a molecule in our DFT code, with a search for lower electronic states, 6 runs (2 to 5 atoms): 9 to 19 s each on 8 vCPUs (AMD EPYC, AMD EPYC 9755).", "HSE06-D3(BJ) single point of a molecule in our DFT code, with a search for lower electronic states, 3 runs (2 to 4 atoms): 19 to 25 s each on 8 vCPUs (AMD EPYC).", "ωB97M-V single point of a molecule in our DFT code, with a search for lower electronic states, 3 runs (2 to 4 atoms): 66 to 103 s each on 8 vCPUs (AMD EPYC).", "HSE06-D3(BJ) single point in our DFT code, with a search for lower electronic states (122 atoms): 22 s on one H100.", "ωB97M-V single point in our DFT code, with a search for lower electronic states (122 atoms): 58 s on one H100.", "HSE06-D3(BJ) single point of a molecule in our DFT code, with a search for lower electronic states (4 atoms): 13 s on one H100.", "ωB97M-V single point of a molecule in our DFT code, with a search for lower electronic states (4 atoms): 15 s on one H100.", "HSE06-D3(BJ) single point of a molecule in our DFT code, with a search for lower electronic states, 2 runs (5 atoms): 11 to 17 s each on one H200.", "ωB97M-V single point of a molecule in our DFT code, with a search for lower electronic states, 2 runs (5 atoms): 18 to 20 s each on one H200."]}